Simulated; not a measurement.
{"formula": "InAs", "space_group": "F-43m", "property": "Pockels effect", "method": {"name": "r²SCAN perturbation theory for χ⁽²⁾, the Raman tensors and the Born charges, and r²SCAN+rVV10 finite displacements for the vibrations at Γ, in a clamped cell at 0 K and at low optical frequency", "program": "The DFT code, with our own scripts for combining those by Veithen, Gonze and Ghosez's formula", "known_error": "The error of these figures isn't known, since our tests against measurement counted no such run."}, "notes": ["A direction in square brackets is a lattice vector's."], "caution": "The crystal's structure or ground state is in some doubt; see the notes after the results.", "values": {"largest_r_pm_per_V": null, "largest_n3r_pm_per_V": null, "largest_n3r_over_the_permittivity_along_the_field_pm_per_V": null}, "structure": {"cell": {"a": 6.083}, "sites": [["In", "4a", 0, 0, 0], ["As", "4c", 0.25, 0.25, 0.25]], "relaxed_in": "r²SCAN+rVV10", "starting_structure": "a measured one from the Crystallography Open Database"}, "ground_state": {"method": "r²SCAN+rVV10", "program": "dft", "energy_above_hull_meV_per_atom": 0, "magnetic_order": "none"}, "notes_on_the_results": {"notes": ["This run failed a check, so its figures are only in these notes, as calculated, and aren't given as values. In r²SCAN+rVV10 the gap is only 0.13 eV, which is too small for us to rely on a response of third order. In r²SCAN+rVV10 the least direct gap is only 0.13 eV, which is too small for us to rely on a response of third order. In r²SCAN+rVV10 the least direct gap is only 0.13 eV, which is too small for us to rely on the response to a field.", "The electrons' response keeps r²SCAN's own gap, which is about 0.2 eV on its k-mesh, though a mesh can miss the band edges. The cell is clamped, as above its acoustic resonances, so the part that a piezoelectric strain adds is left out.", "r in pm/V, with its electrons' and its ions' parts in brackets, and x, y and z along a, b and c: r₄₁ = −5.38 (−10.2, +4.85), and symmetry gives the rest.", "The largest coefficient for any polarisation of the light and direction of the field is 6.22 pm/V, for light polarised along [111] and a field along [111]. The clamped permittivity along that field is 16.6.", "Of that coefficient, taken as positive, the electrons give +11.8 pm/V and the ions −5.60. The ions' largest part comes from the vibration at 214 cm⁻¹ (−5.60 pm/V, with its kinetic energy 61% on As and 39% on In).", "The electrons' refractive index n at low frequency is 3.715. A field E changes the refractive index n by −n³rE/2.", "The product n³r reaches 319 pm/V, for about the same light and field as r.", "The ratio of n³r to the clamped permittivity along the field reaches 19.2 pm/V, for about the same light and field as r.", "The remaining notes are on the crystal's structure and ground state.", "In r²SCAN+rVV10, a gap as narrow as this crystal's is often half the real one, or less."]}, "run_times": {"this_property": ["r²SCAN DFPT Raman tensors and χ⁽²⁾ with their ground state (2 atoms, 6×6×6 k-mesh, 10×10×10 k-mesh for the field's response in a reduced basis): 67 s on 16 vCPUs (Intel Xeon).", "r²SCAN+rVV10 finite-difference Γ-point phonons with their ground state (2 atoms, 9×9×9 k-mesh): 21 s on 4 vCPUs (Intel Xeon).", "r²SCAN DFPT permittivity and Born charges with their ground state (2 atoms, 9×9×9 k-mesh, 12×12×12 k-mesh for the field's response in a reduced basis): 43 s on 4 vCPUs (Intel Xeon).", "Together these used 22 vCPU-minutes."]}}